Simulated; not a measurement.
{"material": "Fm-3m Co₂MnSn(100) on Pa-3 CuS₂(100)", "family": "joints between two conductors", "design": {"substrate": "CuS2", "film": "Co2MnSn", "fit": 1}, "method": "One abrupt interface between two stoichiometric slabs in vacuum, at 0 K, with the film strained to the substrate. Indices are on the axes of each space group's standard setting. Each crystal was relaxed beforehand in r²SCAN+rVV10 in VASP. The learned potential PET-MAD ranked its faces and endings, and with D3 chose the arrangement, and but for magnetic metals and some other magnets set the film's thinning and inner displacements and each slab's far face, which DFT holds as they are. r²SCAN+rVV10 in our DFT code (PAW, 480 eV, dipole correction) relaxed up to 6 Å on each side of the interface, and the same atoms of each slab alone, for up to three pairs of endings. The values are those of the pair with the highest work of separation less the cost of its two cuts, which is the potential's less what the bare slabs gain in DFT.", "check_against_measurements": {"summary": "The works were compared with published values for 30 pairs. The 6 pairs of solid elements, whose values rest on estimated surface energies, were 0.27 J/m² off (root mean square), but the 24 of a metal on a carbide, nitride or boride, mostly measured as liquid drops and then raised by 28% (the median by which the solid metals' calculated surface energies exceed their liquids' measured surface tensions), were 1.3 J/m² too high on average, and their differences hardly beat predicting none (1.15 against 1.26 J/m²). The work functions of 41 faces, nearly all of elements, were 0.31 eV off, and 0.11 eV too low on average. Works between other compounds, and the distance, are unchecked. About a fifth of the library was added after this comparison: most of its magnets, ordered alloys and semimetals, every crystal of over 24 atoms, and those with Pr, Nd or a noble gas.", "properties": {"work of separation": {"bar": "missed, with an error in a change of 1.18 J/m², against a bar of 0.45 and 1.44 for predicting no change", "least_change_taken_as_resolved": "1.45 J/m²"}, "contact potential": {"bar": "missed, with an error in a change of 0.41 eV, against a bar of 0.30 and 0.82 for predicting no change", "least_change_taken_as_resolved": "0.45 eV"}}}, "warnings": ["r²SCAN often makes a magnetic metal's moments too large, as it may Co₂MnSn's.", "Nothing tests how far the two crystals would react in time, or whether this interface could be grown. Other faces, endings or oxygen contents can give very different values."], "caution": "Some of these results are doubtful; see the notes after them.", "substrate": {"formula": "CuS2", "space_group": "Pa-3", "lattice_lengths_A": [5.761, 5.761, 5.761], "face": "(100)", "cells_in_the_ending": 1, "outer_planes_before_relaxing": "S₂, Cu₂ at 0.6 Å, S₂ at 1.2 Å, S₂ at 2.9 Å", "on_the_relaxed_bare_face": "each element's outermost atom lies at a depth of 0.0 Å for S and 0.7 Å for Cu", "bare_work_function_eV": 5.3}, "film": {"formula": "Co2MnSn", "space_group": "Fm-3m", "lattice_lengths_A": [5.935, 5.935, 5.935], "face": "(100)", "cells_in_the_ending": 1, "outer_planes_before_relaxing": "Co₂, MnSn at 1.5 Å, Co₂ at 3.0 Å", "on_the_relaxed_bare_face": "each element's outermost atom lies at a depth of 0.0 Å for Co, 1.7 Å for Sn and 1.7 Å for Mn", "note": "The lattice lengths are the unstrained crystal's, and the bare levels the strained film's.", "bare_work_function_eV": 4.32}, "fit": "2 cells of Co₂MnSn(100) on 1 of CuS₂(100), with [010] along [010], in 33.2 Å² and 56 atoms; the film is strained by −2.9% and −2.9% in the plane and +3.2% along its normal", "values": {"work_of_separation_J_per_m2": 3.1, "shortest_distance_across_A": 2.13, "contact_potential_eV": -0.98}, "standard_errors": {}, "definitions": {"work_of_separation_J_per_m2": "The energy to part the interface into two relaxed slabs, with the film still strained.", "shortest_distance_across_A": "The shortest distance between an atom of the substrate and one of the film.", "contact_potential_eV": "The film's work function less the substrate's, on the bare faces that join."}, "search": ["the learned potential PET-MAD, with D3's dispersion, relaxed 32 placings of 2 pairs of endings, and has a work of separation of 3.05 J/m² for this one", "CuS₂ ends, before relaxing and in one cell of its face, in S₂, Cu₂ at 0.6 Å, S₂ at 1.2 Å, S₂ at 2.9 Å", "Co₂MnSn ends, before relaxing and in one cell of its face, in Co₂, MnSn at 1.5 Å, Co₂ at 3.0 Å", "the potential has no spin, and was given Ni in place of Co and Cr in place of Mn", "in the search, magnetic Co₂MnSn kept its bulk's structure throughout"], "other_endings": ["in the same DFT with Co₂MnSn ending in MnSn, Co₂ at 1.5 Å, MnSn at 3.0 Å, which ranks 1.76 J/m² behind: contact potential −1.03 eV and work of separation 1.40 J/m², with a bare work function of 4.26 eV for Co₂MnSn and Mn–S nearest across (its joined cell's furthest atom, of S, moved 0.14 Å)"], "bonding": "shortest distance across 2.13 Å (Co–S, the film's atom first); contacts within 1.17 times their covalent radii and 0.7 Å of both atoms' shortest: Co–S 27.1 per nm² at 2.13–2.30 Å, Mn–S 3.0 per nm² at 2.51 Å, Co–Cu 9.0 per nm² at 2.56–2.90 Å", "magnetism": ["bulk Co₂MnSn is ferromagnetic, with 1.0 µB on Co and 3.4 µB on Mn and 5.2 µB for each formula unit, which came lowest from 10 collinear starts in VASP's r²SCAN before it was relaxed, by 96 meV for each magnetic atom; longer and non-collinear orders weren't tried, and the real crystal's may differ", "in our DFT code's spheres, which differ from VASP's, its magnetic atoms nearest the interface have 1.0 to 1.8 µB on Co, against 1.9 µB on Co at the bare face; inside the slab they have 1.1 µB on Co and 3.4 µB on Mn", "with spins started as in the bulk, the joined cell has 44.8 µB, and its parts 47.8"], "moments_of_the_structures_atoms_bohr_magnetons": [-0.01, -0.01, -0.01, -0.02, -0.01, -0.01, -0.02, -0.02, -0.05, -0.04, -0.02, -0.02, -0.01, -0.01, -0.01, -0.02, 0.0, -0.0, 0.03, 0.0, 0.01, 0.03, -0.01, 0.0, 3.83, -0.06, 1.24, 1.24, 3.32, -0.05, 1.1, 1.1, 3.35, -0.05, 1.21, 1.16, 3.41, -0.05, 1.16, 1.0, 3.83, -0.06, 1.24, 1.24, 3.32, -0.05, 1.09, 1.1, 3.35, -0.05, 1.13, 1.17, 3.42, -0.05, 0.97, 1.79], "structure": {"cell_A": [[5.761, 0.0, 0.0], [0.0, 5.761, 0.0], [0.0, 0.0, 35.84]], "symbols": "S S Cu Cu S S S S Cu Cu S S S S Cu Cu S S S S Cu Cu S S Mn Sn Co Co Mn Sn Co Co Mn Sn Co Co Mn Sn Co Co Mn Sn Co Co Mn Sn Co Co Mn Sn Co Co Mn Sn Co Co", "substrate_atoms": 24, "positions_from_the_learned_potential_A": [[3.49, 3.61, 6.84], [5.15, 0.73, 6.84], [5.65, 2.95, 7.63], [2.98, 0.07, 7.63], [2.28, 2.37, 7.9], [0.6, 5.25, 7.9], [3.48, 5.16, 9.81], [5.16, 2.27, 9.81], [0.02, 5.76, 10.31], [2.85, 2.88, 10.31], [2.29, 0.59, 10.94], [0.59, 3.47, 10.93], [3.45, 3.43, 12.72], [5.13, 0.6, 12.72], [0.0, 2.88, 13.09], [2.85, 5.69, 13.31], [2.22, 2.2, 13.81], [0.55, 5.14, 13.84], [3.29, 5.05, 15.66], [4.71, 1.93, 16.49], [5.43, 5.51, 15.91], [2.72, 2.94, 15.91], [1.94, 0.5, 17.56], [0.54, 3.45, 16.6], [1.95, 3.38, 29.0], [1.95, 0.5, 29.0], [0.5, 1.94, 27.47], [3.39, 1.94, 27.47], [1.95, 0.5, 25.94], [1.95, 3.38, 25.94], [3.39, 1.94, 24.41], [0.5, 1.94, 24.41], [1.95, 3.38, 22.88], [1.95, 0.5, 22.88], [0.5, 1.94, 21.34], [3.39, 1.94, 21.34], [1.95, 0.5, 19.81], [1.95, 3.38, 19.81], [3.39, 1.94, 18.28], [0.5, 1.94, 18.28], [4.83, 0.5, 29.0], [4.83, 3.38, 29.0], [3.39, 4.82, 27.47], [0.5, 4.82, 27.47], [4.83, 3.38, 25.94], [4.83, 0.5, 25.94], [0.5, 4.82, 24.41], [3.39, 4.82, 24.41], [4.83, 0.5, 22.88], [4.83, 3.38, 22.88], [3.39, 4.82, 21.34], [0.5, 4.82, 21.34], [4.83, 3.38, 19.81], [4.83, 0.5, 19.81], [0.5, 4.82, 18.28], [3.39, 4.82, 18.28]], "relaxed_positions_A": [[3.49, 3.61, 6.84], [5.15, 0.73, 6.84], [5.65, 2.95, 7.63], [2.98, 0.07, 7.63], [2.28, 2.37, 7.9], [0.6, 5.25, 7.9], [3.48, 5.16, 9.81], [5.16, 2.27, 9.81], [0.02, 5.76, 10.31], [2.85, 2.88, 10.31], [2.29, 0.59, 10.94], [0.59, 3.47, 10.93], [3.45, 3.44, 12.7], [5.14, 0.59, 12.71], [0.01, 2.87, 13.1], [2.85, 5.73, 13.28], [2.24, 2.22, 13.83], [0.58, 5.13, 13.84], [3.45, 4.98, 15.68], [4.77, 1.92, 16.55], [5.58, 5.53, 15.95], [2.77, 2.9, 15.94], [1.8, 0.65, 17.41], [0.63, 3.49, 16.7], [1.9, 3.45, 29.08], [1.9, 0.57, 29.08], [0.46, 2.01, 27.55], [3.34, 2.01, 27.55], [1.9, 0.57, 26.02], [1.9, 3.45, 26.02], [3.34, 2.01, 24.49], [0.46, 2.01, 24.49], [1.9, 3.45, 22.96], [1.89, 0.58, 22.96], [0.45, 2.02, 21.37], [3.34, 2.01, 21.41], [1.91, 0.57, 19.91], [1.94, 3.46, 19.89], [3.39, 2.0, 18.25], [0.39, 2.06, 18.36], [4.78, 0.57, 29.08], [4.78, 3.45, 29.08], [3.34, 4.89, 27.55], [0.46, 4.89, 27.55], [4.78, 3.45, 26.02], [4.78, 0.57, 26.02], [0.46, 4.89, 24.49], [3.34, 4.89, 24.49], [4.78, 0.57, 22.96], [4.79, 3.45, 22.95], [3.33, 4.9, 21.45], [0.46, 4.89, 21.4], [4.74, 3.49, 19.89], [4.74, 0.53, 19.88], [0.49, 4.86, 18.32], [3.34, 4.87, 17.98]], "largest_force_eV_per_A": 0.07}, "notes_on_the_results": {"warnings": ["The crystals have begun to react or mix, and the values include that. These atoms have lost at least half of their shortest bonds to their own crystal, and are bonded to the other: 2 S of CuS₂ (from S to Co)."]}, "run_times": ["structure search with the learned potential PET-MAD and D3 (56 atoms): 185 s on 16 vCPUs (AMD EPYC).", "r²SCAN+rVV10 relaxation of a slab in our DFT code, 5 runs (24 to 56 atoms): 24 to 1,201 s each on 16 vCPUs (AMD EPYC, Intel Xeon).", "r²SCAN+rVV10 single point of a slab in our DFT code, 5 runs (24 to 56 atoms): 19 to 365 s each on 16 vCPUs (AMD EPYC)."]}